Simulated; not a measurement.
{"formula": "Ba4FePu3O12", "space_group": "P-1", "property": "orbital make-up of the electronic states", "method": {"name": "r²SCAN+U (U = 2.5 eV on Fe and 1 eV on Pu), with Löwdin's projections of the states", "program": "dft", "known_error": "We haven't tested it with a U on an f shell, and without a U another choice of orbitals often changes a share by 10 to 60% of itself, and typically moves a centre by 0.1 eV, or by 0.3 for an early metal's d and 0.7 for a metal's p."}, "notes": ["The DFT code projects the states on free atoms' orbitals, made orthogonal by Löwdin's method, and our own script averages over energy, so counts and shares are approximate.", "A shell's centre is the mean energy of the middle 80% of its filled states, over all its element's atoms, and its marks are the means around their 10% and 90% points. Its count includes its share of the bonds, so a formally empty shell has one too.", "What a shell has below the lowest energy that is counted, as in the 2s bands of N, O and F, is left out, so its count can be short.", "Energies are from the valence-band top, and states are counted down to −12 eV, or −17 for Ba 5p. A shell may have gaps between its marks, so its centre is a mean and needn't be a level. Weight in a distant band can pull a mark far out, and the centre too.", "The U lowers the filled states of the shell that it acts on and raises the empty ones, so these figures depend on its size.", "In reality the 5f states of Pu are much changed by spin–orbit coupling and by correlation, which are left out, so their figures are only a rough guide.", "The shares of the highest filled and the lowest empty state are means over any states that are degenerate with them. Those within 0.3 eV can differ, since a flatter band nearby can outweigh that state.", "The rest of the states lies in shells that aren't named, such as most elements' outer s, or in no orbital, as between the atoms. Most metals' empty p shells aren't projected on, so their neighbours' counts and shares take in part of that weight.", "The empty d shell of Ba is projected on for the shares, and not for the counts.", "The d shells of Ba and Pu are wide enough to take in part of the neighbours' states, so their weight in the filled states can be too high.", "These states are calculated without spin–orbit coupling, which would split Ba 5p.", "The remaining notes are on the crystal's structure and ground state.", "The crystal's structure is within 0.1 Å of space group C2/m.", "In our tests on oxides, the gap in r²SCAN with a U missed measured ones by 0.5 eV on average, and was about as often too wide as too narrow.", "r²SCAN+U can choose the wrong magnetic order, or give one to a crystal that really has none.", "With a U, an order of the d orbitals can distort a crystal far more than it really does."], "caution": "The crystal's structure or ground state is in some doubt; see the notes after the results.", "structure": {"cell": {"a": 7.426, "b": 7.441, "c": 7.451, "alpha": 109.72, "beta": 109.88, "gamma": 108.7}, "sites": [["Ba", "1a", 0, 0, 0], ["Ba", "1e", 0.5, 0.5, 0], ["Ba", "1f", 0.5, 0, 0.5], ["Ba", "1g", 0, 0.5, 0.5], ["Fe", "1b", 0, 0, 0.5], ["Pu", "1c", 0, 0.5, 0], ["Pu", "1d", 0.5, 0, 0], ["Pu", "1h", 0.5, 0.5, 0.5], ["O", "2i", 0.0288, 0.2513, 0.7834], ["O", "2i", 0.237, 0.9679, 0.7085], ["O", "2i", 0.2418, 0.5367, 0.2838], ["O", "2i", 0.2445, 0.2426, 0.5015], ["O", "2i", 0.2505, 0.7434, 0.0016], ["O", "2i", 0.4585, 0.251, 0.2075]], "relaxed_in": "r²SCAN+U (U = 2.5 eV on Fe and 1 eV on Pu)", "starting_structure": "a calculated one from the Alexandria database"}, "values": {"filled_shells": {"Ba 5p": {"electrons_per_atom": 5.9, "centre_eV": -12.07, "lower_mark_eV": -12.3, "upper_mark_eV": -11.3}, "Fe 3d": {"electrons_per_atom": 5.6, "centre_eV": -6.41, "lower_mark_eV": -7.0, "upper_mark_eV": -2.5}, "Pu 6d": {"electrons_per_atom": 1.5, "centre_eV": -3.83, "lower_mark_eV": -4.8, "upper_mark_eV": -2.3}, "Pu 5f": {"electrons_per_atom": 4.8, "centre_eV": -1.67, "lower_mark_eV": -3.7, "upper_mark_eV": -0.3}, "O 2p": {"electrons_per_atom": 4.9, "centre_eV": -2.87, "lower_mark_eV": -4.5, "upper_mark_eV": -1.4}}, "shares_within_0.3_eV_of_the_valence_band_top_percent": {"Pu 5f": 71, "O 2p": 24, "Fe 3d": 1, "Ba 5d": 1, "Pu 6d": 1, "the rest": 3}, "shares_within_0.3_eV_of_the_conduction_band_bottom_percent": {"Pu 5f": 96, "O 2p": 3, "Ba 5d": 1, "the rest": 1}, "shares_of_the_highest_filled_state_percent": {"Pu 5f": 55, "O 2p": 37, "Fe 3d": 5, "Ba 5d": 1, "the rest": 3}, "shares_of_the_lowest_empty_state_percent": {"Pu 5f": 96, "O 2p": 2, "Ba 5d": 1, "the rest": 1}, "other_spins_edge_below_the_valence_band_top_eV": 0.13, "other_spins_edge_above_the_conduction_band_bottom_eV": 0.55, "top_and_bottom_have_opposite_spins": false}, "ground_state": {"method": "r²SCAN+U", "program": "dft", "energy_above_hull_meV_per_atom": 48, "magnetic_order": "ferrimagnetic", "kind_of_order_is_decided_in_this_method": false}, "notes_on_the_results": {"notes": ["The highest energy at which Ba 5p holds most of the states is −11.75 eV, and the next band begins 4.60 eV above that.", "The remaining notes are on the crystal's structure and ground state.", "The crystal's relaxation began in space group Im-3m with 20 atoms in the primitive cell, and didn't keep that symmetry.", "The ground state's moments on plutonium are the spins alone, without the orbital moments that spin–orbit coupling brings. The real moments on plutonium, and their order, may be quite different, or they may vanish.", "The magnetic order is undecided, since the lowest states are too close to rank with confidence.", "The electrons with a U may settle in several states, and this is the lowest that a search found in this cell."]}, "run_times": {"this_property": ["r²SCAN+U single point with density of states, 2 runs (20 atoms, 4×4×4 k-mesh, 9×9×9 k-mesh for the density of states, spin-polarised): 4.9 to 11 min each on 16 vCPUs (Intel Xeon).", "Of these, the runs added for the analysis of the shells (methods run: r²SCAN+U) used 79 vCPU-minutes.", "Of these, the runs added for the analysis of the band edges (methods run: r²SCAN+U) used 3.0 vCPU-hours.", "A calculation may also rest on runs that weren't added for it."]}}